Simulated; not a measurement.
{"formula": "C8H18N2NiS2", "space_group": "Pc", "property": "band gap", "method": {"name": "HSE06, without phonons or spin–orbit coupling, but for the values that name the coupling", "program": "dft", "known_error": ""}, "notes": ["HSE06's band edges were sought on its k-mesh, at points where the ground state's bands lie at or near their edges, and where its own levels pointed to a narrower gap. So a place that symmetry doesn't fix is usually taken from those bands, and is only rough.", "Coordinates of k are in the reciprocal axes of the conventional cell."], "values": {"band_gap_eV": 3.54, "gap_type": "indirect, but nearly direct", "valence_top_at": "zone-boundary point k = (0.5, 0, −0.5)", "conduction_bottom_at": "zone-boundary point k = (0, 0.5, 0)", "least_direct_gap_eV": 3.56, "least_direct_gap_at": "near k = (0.22, 0, −0.15)", "band_gap_with_spin_orbit_eV": 3.53}, "structure": {"cell": {"a": 8.555, "b": 9.106, "c": 7.562, "beta": 113.86}, "sites": [["N", "2a", 0, 0.2301, 0], ["N", "2a", 0.3355, 0.2296, 0.2364], ["H", "2a", 0.0114, -0.0029, 0.0222], ["H", "2a", 0.055, 0.3618, 0.2455], ["H", "2a", 0.2066, 0.0506, 0.2919], ["H", "2a", 0.2645, 0.1883, 0.4724], ["H", "2a", 0.2913, 0.4505, 0.2937], ["H", "2a", 0.4262, 0.0206, 0.2153], ["H", "2a", 0.4658, 0.3634, 0.4819], ["H", "2a", 0.4821, 0.4222, 0.2637], ["H", "2a", 0.5554, 0.1168, 0.427], ["H", "2a", 0.6659, 0.0933, 0.1527], ["H", "2a", 0.6737, 0.2714, 0.247], ["H", "2a", 0.7556, 0.3317, 0.9056], ["H", "2a", 0.7652, 0.2469, 0.6044], ["H", "2a", 0.7891, 0.4383, 0.6045], ["H", "2a", 0.8019, 0.074, 0.941], ["H", "2a", 0.9119, 0.0672, 0.7846], ["H", "2a", 0.9354, 0.4504, 0.9503], ["H", "2a", 0.9462, 0.1982, 0.2501], ["Ni", "2a", 0.2089, 0.2541, 0.9608], ["C", "2a", 0.0456, 0.2447, 0.211], ["C", "2a", 0.2157, 0.1694, 0.3161], ["C", "2a", 0.398, 0.3753, 0.3247], ["C", "2a", 0.4801, 0.1282, 0.2702], ["C", "2a", 0.5871, 0.1833, 0.1664], ["C", "2a", 0.85, 0.3374, 0.6788], ["C", "2a", 0.8767, 0.3455, 0.8884], ["C", "2a", 0.9271, 0.0829, 0.9332], ["S", "2a", 0.058, 0.3137, 0.6648], ["S", "2a", 0.4458, 0.2486, 0.9241]], "relaxed_in": "r²SCAN+rVV10", "starting_structure": "a measured one from the Crystallography Open Database"}, "ground_state": {"method": "r²SCAN+rVV10", "program": "dft", "energy_above_hull_meV_per_atom": 135, "band_gap_eV": 1.8, "magnetic_order": "none"}, "notes_on_the_results": {"notes": ["The gap with spin–orbit coupling is HSE06's, less the 0.01 eV that the coupling takes from the gap in r²SCAN on this structure.", "The remaining notes are on the crystal's structure and ground state.", "Its volume ends 7% smaller than in the measured structure from which it began. The calculation leaves out thermal and zero-point expansion."]}, "run_times": {"this_property": ["HSE06 single point with band energies (62 atoms, 20 k-points, bands at 11 k-points): 1.7 min on 32 vCPUs (Intel Xeon).", "r²SCAN single point, 2 runs (62 atoms): 20 s (20 k-points) and 23 s (72 k-points) on 16 vCPUs.", "r²SCAN single point with band energies, 2 runs (62 atoms, 20 k-points): 23 s (bands at 72 k-points) and 54 s (bands at 79 k-points) on 16 vCPUs.", "r²SCAN+SOC single point with band energies (62 atoms, 20 k-points, with a search for the band edges over many further k-points): 3.1 min on 16 vCPUs (Intel Xeon).", "Together these used 2.2 vCPU-hours.", "Of these, the runs added for a study of the band edges with spin–orbit coupling (methods run: r²SCAN, r²SCAN+SOC) used 81 vCPU-minutes.", "A calculation may also rest on runs that weren't added for it."]}}